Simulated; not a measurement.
{"formula": "C6H8FeN4O3", "space_group": "P-1", "property": "Bader charges", "method": {"name": "r²SCAN+rVV10, with Bader's analysis of the density", "program": "our DFT code", "known_error": "In our tests on over 100 crystals, our DFT code's and VASP's mean charges of an element differed by 0.01 e in the median, and by about 0.3 e at most, in perchlorates, where our DFT code's match a calculation with all the electrons."}, "notes": ["Sites are numbered by element in the order of the structure's list, and are given only where an element's atoms differ by 0.05 e or more.", "A Bader charge is not an oxidation state: in a salt it's usually smaller, and in an alloy it also counts how the atoms share the space.", "Our own script averages the atoms' charges, and gives any maximum of the density on a bond between two like atoms of a non-metal or metalloid to those atoms.", "The remaining notes are on the crystal's structure and ground state.", "In a crystal of molecules, the gap in r²SCAN+rVV10 was typically 35 to 45% narrower than by G₀W₀ in our tests."], "structure": {"cell": {"a": 6.792, "b": 7.509, "c": 9.311, "alpha": 77.34, "beta": 71.97, "gamma": 78.68}, "sites": [["Fe", "2i", 0.2696, 0.2835, 0.1349], ["C", "2i", 0.0247, 0.2079, 0.2246], ["C", "2i", 0.143, 0.762, 0.1131], ["C", "2i", 0.2048, 0.7167, 0.3691], ["C", "2i", 0.246, 0.4597, 0.2683], ["C", "2i", 0.2551, 0.5716, 0.4724], ["C", "2i", 0.3347, 0.2312, 0.4855], ["O", "2i", 0.1299, 0.8546, 0.7204], ["O", "2i", 0.2882, 0.4392, 0.8292], ["O", "2i", 0.4363, 0.0268, 0.82], ["N", "2i", 0.1993, 0.6464, 0.2454], ["N", "2i", 0.2792, 0.4162, 0.4093], ["N", "2i", 0.2788, 0.3866, 0.9592], ["N", "2i", 0.4464, 0.1091, 0.1667], ["H", "2i", 0.0265, 0.2132, 0.8664], ["H", "2i", 0.1746, 0.8625, 0.371], ["H", "2i", 0.2016, 0.8931, 0.0918], ["H", "2i", 0.2148, 0.6946, 0.0138], ["H", "2i", 0.2264, 0.1421, 0.485], ["H", "2i", 0.2764, 0.5639, 0.5834], ["H", "2i", 0.3253, 0.2367, 0.6032], ["H", "2i", 0.4934, 0.1757, 0.4276]], "relaxed_in": "r²SCAN+rVV10", "starting_structure": "a measured one from the Crystallography Open Database"}, "values": {"mean_charges_e": {"Fe": 1.04, "C": 0.53, "O": -0.73, "N": -0.67, "H": 0.08}, "charges_of_unlike_sites_e": {"C1": 0.9, "C2": 0.33, "C3": 0.39, "C4": 0.83, "C5": 0.39, "C6": 0.34, "O1": -1.22, "O2": -0.48, "O3": -0.47, "N1": -1.32, "N2": -1.33, "N3": -0.01, "N4": -0.01, "H1": 0.06, "H2": 0.1, "H3": 0.06, "H4": 0.08, "H5": 0.05, "H6": 0.14, "H7": 0.08, "H8": 0.07}, "mean_basin_volumes_Å3": {"Fe": 11.3, "C": 9.9, "O": 17.0, "N": 12.0, "H": 6.1}}, "ground_state": {"method": "r²SCAN+rVV10", "program": "our DFT code", "energy_above_hull_meV_per_atom": 391, "magnetic_order": "none"}, "notes_on_the_results": {"notes": ["The remaining notes are on the crystal's structure and ground state.", "Its volume ends 9% smaller than in the measured structure from which it began. The calculation leaves out thermal and zero-point expansion."]}, "run_times": {"this_property": ["Our DFT code, r²SCAN+rVV10 single point with Bader charges (44 atoms, 96 k-points): 32 s on 16 vCPUs (AMD EPYC)."]}}